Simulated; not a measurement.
{"formula": "Ni2Si", "space_group": "P-62m", "property": "electron–phonon coupling and superconductivity", "method": {"name": "Harmonic phonons and their coupling to the electrons by linear response in r²SCAN, without spin–orbit coupling, and then the isotropic Eliashberg equations, with an assumed μ* of 0.13, the conventional value (arXiv:cond-mat/9604124), which we take at the phonons' root mean square energy", "program": "dft", "known_error": "In our tests on 39 superconductors it gave 0.3 to 5.5 times the measured transition temperature, and typically 1.3 times, on 20 its λ was typically 1.5 times the value inferred from experiment, and a few metals that hardly superconduct, or don't, got transitions of up to 12 K."}, "notes": ["The mesh of phonons stands for a supercell 11 Å wide. The electrons' smearing of 0.4 eV, with which the phonons were calculated, can hide a weak charge-density wave. For the sums over the Fermi surface, the phonons and their coupling were interpolated onto a much denser mesh.", "A transition temperature of zero means that none was found down to 0.1 K."], "caution": "Some of these results are doubtful; see the notes after them.", "values": {"electron_phonon_coupling_lambda": 0.21, "lambda_by_the_element_that_moves": {"Ni": 0.17, "Si": 0.04}, "three_lowest_branches_share_of_lambda_percent": 26, "most_strongly_coupled_share_of_the_zone_that_gives_half_of_lambda_percent": 35, "superconducting_temperature_K": 0.0, "superconducting_temperature_at_other_mu_star_K": {"0.10": 0, "0.16": 0}, "superconducting_temperature_anisotropic_K": 0.0, "sommerfeld_coefficient_with_phonon_enhancement_mJ_per_K2_per_mol_of_formula_units": 2.6, "states_of_both_spins_at_fermi_level_per_eV_per_atom": 0.3, "plasma_energy_eV": 4.1, "root_mean_square_fermi_speed_1e6_m_per_s": 0.47, "coupling_weighted_logarithmic_mean_phonon_energy_meV": 20, "coupling_weighted_root_mean_square_phonon_energy_meV": 25, "lambda_times_mean_square_phonon_energy_meV2": 130, "phonon_energy_below_which_half_of_lambda_lies_meV": 21, "highest_phonon_energy_meV": 53}, "measured": ["Measured on Ni2Si (Pnma): plasma energy 2.4 eV (optical)."], "structure": {"cell": {"a": 6.357, "c": 2.757}, "sites": [["Ni", "3f", 0.3764, 0, 0], ["Ni", "3g", 0.714, 0, 0.5], ["Si", "1a", 0, 0, 0], ["Si", "2d", "1/3", "2/3", 0.5]], "relaxed_in": "r²SCAN", "starting_structure": "a calculated one from the Open Quantum Materials Database"}, "ground_state": {"method": "r²SCAN", "program": "dft", "energy_above_hull_meV_per_atom": 0, "magnetic_order": "none"}, "notes_on_the_results": {"notes": ["With an eighth of the points on the mesh for the Fermi surface, λ comes out 3% lower. The full mesh's density of states is within 3% of the converged one. The phonons' own mesh wasn't refined."]}, "run_times": {"this_property": ["r²SCAN single point, 2 runs (9 atoms): 13 s (128 k-points) and 39 s (1,152 k-points) on 4 vCPUs (Intel Xeon).", "r²SCAN relaxation (9 atoms, 504 k-points, 5 steps): 18 s on 4 vCPUs (AMD EPYC).", "r²SCAN DFPT electron–phonon coupling with its ground state, Boltzmann resistivity and Eliashberg equations (9 atoms, 432 k-points, 16-point q-mesh, 8,192-point fine k- and q-mesh): 9.1 min on 60 vCPUs (Intel Xeon).", "Together these used 9.2 vCPU-hours."]}}